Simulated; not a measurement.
{"formula": "SrRuSbO6", "space_group": "P312", "property": "Mössbauer parameters", "of": {"nucleus": "99Ru"}, "method": {"name": "r²SCAN", "program": "dft", "known_error": "In our tests its isomer shifts missed 11 measured ones by 0.06 mm/s on average, of a range of 1.9."}, "notes": ["The parameters are for atoms at rest. Velocities are for the γ ray of 89.4 keV. The coupling is eQVzz, for the excited level's tabulated quadrupole moment Q of +231 mb (Stone, IAEA, INDC(NDS)-0833, 2021).", "The hyperfine field rests on the calculated magnetic order, leaves out its orbital and dipolar parts, which can be as large, and isn't given as a value. In our tests on two oxides, with parallel spins, it was 0.9 and 2.9 times the measured one.", "The isomer shift is against Ru metal, from the density at the nucleus by a straight line that is fitted to the measured shifts of 11 sites. Four of those are complex ions, which we calculated in salts of our own choice. We haven't compared this nucleus's calculated couplings with measured ones.", "Spin–orbit coupling is left out, which can move the gradients at and beside Sb. In our tests it moved some heavy elements' by next to nothing, and Bi's in Bi₂Se₃ by over half.", "The gradients are those of the magnetic state, whose order, uneven filling of the orbitals or slight distortion can give a site a gradient or an asymmetry that the structure's symmetry forbids.", "The gradient at Ru depends on how its open d shell is filled, which spin–orbit coupling, left out here, can change. In our tests on four salts of Fe with nearly degenerate d orbitals, the splittings were mostly 1.6 to 3 times too large.", "The remaining notes are on the crystal's structure and ground state.", "The magnetic orders were compared without spin–orbit coupling, which is strong on Ru, and can change which is lowest.", "r²SCAN can choose the wrong magnetic order, or give one to a crystal that really has none."], "caution": "The crystal's structure or ground state is in some doubt; see the notes after the results.", "values": {"sites": {"Ru": {"isomer_shift_mm_per_s": 0.06, "quadrupole_coupling_mm_per_s": 0.14, "Vzz_1e21_V_per_m2": 1.79, "asymmetry": 0.22, "Vzz_axis": "along c", "contact_hyperfine_field_T": null}}}, "structure": {"cell": {"a": 5.244, "c": 5.373}, "sites": [["Sr", "1a", 0, 0, 0], ["Ru", "1d", "1/3", "2/3", 0.5], ["Sb", "1f", "2/3", "1/3", 0.5], ["O", "6l", 0.0053, 0.3781, 0.7024]], "relaxed_in": "r²SCAN", "starting_structure": "a calculated one from the Alexandria database"}, "ground_state": {"method": "r²SCAN", "program": "dft", "energy_above_hull_meV_per_atom": 22, "magnetic_order": "antiferromagnetic"}, "notes_on_the_results": {"notes": ["At Ru the calculation gives a contact hyperfine field of size 48.4 T.", "By Löwdin's projections, Ru's d orbitals hold 5.92 electrons, and dxy + dx²−y² − (dxz + dyz)/2 − dz² is +0.02, with z along the axis of Vzz. These counts move charge from anions to cations, so they compare only between sites with like neighbours, and to about 0.03 electron. A positive imbalance makes Vzz more positive, but uneven p orbitals, which aren't counted, often outweigh it.", "The remaining notes are on the crystal's structure and ground state.", "A non-collinear magnetic order, of which none was calculated, is likely to be lower.", "Without a U, the gap in r²SCAN of a compound with moments on an open d shell can be several times too narrow."]}, "run_times": {"this_property": ["r²SCAN single point with electric field gradients (18 atoms, 144 k-points, spin-polarised): 22 s on 16 vCPUs (AMD EPYC).", "r²SCAN single point (18 atoms, 144 k-points, spin-polarised): 29 s on 16 vCPUs (Intel Xeon).", "Together these used 14 vCPU-minutes."]}}